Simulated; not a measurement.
{"formula": "KSrMoCl6", "space_group": "P-31c", "property": "magnetic ground state among collinear orders", "method": {"name": "r²SCAN+U+rVV10 (U = 2.7 eV on Mo)", "program": "dft", "known_error": "On oxides and halides with a U in our tests, it told rightly whether a magnet has a net moment or is an antiferromagnet in 158 of 184, missed measured ordered moments by 0.3 μB on average, and gave an order to 10 of 11 that really have none. Its competing phases and elements may have used any of our builds. Put on one zero, their energies agreed within 0.13 meV per atom in nine of ten, but about one magnetic run in fifty ended in another state."}, "notes": ["The moments are spins alone, and a site's is that within a sphere whose radius is about 0.4 of its atom's shortest bond. That holds only a third to three quarters of a 4d or 5d ion's spin."], "caution": "Some of these results are doubtful; see the notes after them.", "values": {"magnetic_order": "ferromagnetic", "kind_of_order_is_decided_in_this_method": false, "net_moment_μB_per_formula_unit": 3.0, "magnetisation_T": 0.13, "site_moments_μB": {"Mo": 2.17}, "list_of_orders": [{"order": "spins opposed in 2/3 of the Mo–Mo pairs at 7.07 Å and 1/3 at 7.44 Å", "energy_meV_per_magnetic_atom": -0.1}, {"order": "spins opposed in 2/3 of the Mo–Mo pairs at 7.07 Å and half at 7.44 Å", "energy_meV_per_magnetic_atom": 0.0}, {"order": "spins opposed in 2/3 of the Mo–Mo pairs at 7.07 Å and 2/3 at 7.44 Å", "energy_meV_per_magnetic_atom": 0.0}, {"order": "parallel spins", "energy_meV_per_magnetic_atom": 0}]}, "structure": {"cell": {"a": 7.066, "c": 12.436}, "sites": [["K", "2b", 0, 0, 0], ["Sr", "2c", "1/3", "2/3", 0.25], ["Mo", "2d", "2/3", "1/3", 0.25], ["Cl", "12i", 0.0435, 0.3858, 0.6339]], "relaxed_in": "r²SCAN+U+rVV10 (U = 2.7 eV on Mo)", "starting_structure": "a calculated one from the Alexandria database"}, "ground_state": {"method": "r²SCAN+U+rVV10", "program": "dft", "energy_above_hull_meV_per_atom": 42}, "notes_on_the_results": {"notes": ["By their coarse meshes of k-points, the list's energies can be several meV off.", "The magnetic order is undecided, since the lowest states are too close to rank with confidence. One of them has opposed spins and no net moment, and the values are for another. The spins lie 7.1 Å or more apart and hardly couple, so they would be paramagnetic at all but the lowest temperatures.", "This is the lowest state found from seven collinear starts. The list's distances and energies, per Mo, are from rougher runs with fewer k-points, on the structure relaxed from parallel spins. The differences below zero are too small for those runs to tell, and the lowest had no final run. The gap depends on the order: in r²SCAN+U+rVV10 and on the same k-points, another state, with opposed spins and no net moment, has a gap that is 0.08 eV wider. The list leaves out further states, from +0.1 up.", "The gap in r²SCAN+U+rVV10 may be too narrow, but a U on Mo or W can also open a gap in a crystal that is really a metal."]}}